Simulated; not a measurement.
{"material": "amorphous GaLaO₃ on 4H-SiC", "family": "amorphous insulators on GaN and silicon carbide", "design": {"channel": "4H-SiC", "host": "La", "guest": "Ga", "share": 0.5, "nitrogen": 0}, "what": "one cell of amorphous GaLaO₃", "formula": "Ga21La21O63", "method": "Quenched from the melt with the learned potential PET-MAD, which also gave the vibrations, and relaxed with its cell in r²SCAN (our DFT code). The gap with vibrations is from one snapshot, so its difference from the gap at rest is noisy. A gap is at Γ. It passes over one filled level for every 20 anions, and up to as many empty ones that are spread over fewer than ten atoms. The optical permittivity is from r²SCAN in VASP.", "check_against_measurements": {"summary": "Barriers for holes were compared with 18 photoemission values from three groups, mostly of simple oxides on GaN. A change of insulator within one group's values was 0.63 eV off, against 1.03 eV for predicting no change, but among the metal oxides alone it was hardly better than predicting no change. Barriers for electrons failed the same check (1.6 eV off, no better than no change), and oxynitrides, the interface's own dipole and the other properties are unchecked.", "properties": {"barrier for holes": {"bar": "missed, with an error in a change of 0.63 eV, where 0.5 was allowed and predicting no change gives 1.03", "least_change_taken_as_resolved": "0.65 eV"}}, "failed": {"barrier for electrons": "an error in a change of 1.63 eV, against a bar of 0.50 and 1.60 for predicting no change"}}, "known_limit": "Against 12 measured cases on GaN and SiC, ten of this method's conduction edges were within about 0.8 eV, as often high as low. MgO's was about 3 eV too low, and that of an oxide of Al and Ti 1.5 eV too high. So a change in the barrier for electrons between insulators was no better than predicting none.", "caveats": ["By our own rule, a cell is partly crystallised if its cations' strongest Bragg peak is over half a perfect crystal's. Glassy ones have 0.15 to 0.4 of it, and some lie between.", "The hybrid's gaps of these glasses can miss those of real films by about 2 eV either way. Silica's is 9.9 eV against a measured 8.9 (Afanas'ev and Stesmans, 2000), and MgO's barriers on GaN are 2.3 eV for holes and 0.1 for electrons, against a measured 1.2 and 2.8 (Supardan and colleagues, 2019)."], "quench_ps": 14.4, "partly_crystallised": false, "density_g_cm3": 5.667, "optical_permittivity_zz": 3.76, "gap_ev": {"r2scan": 3.551, "hse06": 4.57, "dielectric_dependent_pbe0": 5.453, "dielectric_dependent_pbe0_with_vibrations": 5.133}, "cations": {"Ga": {"anions_around": 4.286, "median_bond_angstrom": 1.867}, "La": {"anions_around": 6.714, "median_bond_angstrom": 2.498}}, "largest_force_left_ev_angstrom": 0.049, "structure_from_learned_potential": {"lattice_angstrom": [[11.713, 0.0, 0.0], [0.0, 11.713, 0.0], [0.0, 0.0, 11.713]], "sites_fractional": [["O", 0.5777, 0.3329, 0.2779], ["O", 0.7949, 0.2425, 0.1543], ["O", 0.3168, 0.0606, 0.6359], ["O", 0.5483, 0.1777, 0.7392], ["O", 0.8972, 0.9544, 0.2714], ["O", 0.2246, 0.2269, 0.4995], ["La", 0.1055, 0.1237, 0.6278], ["La", 0.852, 0.0923, 0.8688], ["La", 0.0453, 0.6307, 0.2907], ["O", 0.8666, 0.0016, 0.0365], ["Ga", 0.441, 0.8163, 0.475], ["O", 0.4546, 0.7648, 0.0665], ["O", 0.2424, 0.8473, 0.9358], ["La", 0.146, 0.4548, 0.6986], ["La", 0.6589, 0.7883, 0.8276], ["O", 0.4578, 0.4427, 0.4576], ["Ga", 0.6544, 0.279, 0.8172], ["La", 0.2823, 0.1477, 0.1439], ["O", 0.6376, 0.9613, 0.7261], ["O", 0.148, 0.9645, 0.1842], ["Ga", 0.1078, 0.2237, 0.9395], ["Ga", 0.7793, 0.6459, 0.2027], ["Ga", 0.1773, 0.9314, 0.3374], ["O", 0.6515, 0.7467, 0.2495], ["O", 0.4498, 0.7523, 0.828], ["O", 0.9382, 0.56, 0.9124], ["Ga", 0.1381, 0.9158, 0.0324], ["O", 0.9936, 0.2351, 0.3089], ["O", 0.3152, 0.0231, 0.3574], ["O", 0.558, 0.3998, 0.7731], ["Ga", 0.9459, 0.9049, 0.6864], ["O", 0.4735, 0.5304, 0.9849], ["O", 0.5201, 0.6819, 0.4871], ["O", 0.406, 0.9972, 0.1372], ["La", 0.1272, 0.3529, 0.3904], ["O", 0.9292, 0.8443, 0.5384], ["Ga", 0.158, 0.7069, 0.9073], ["O", 0.0512, 0.7753, 0.01], ["O", 0.1784, 0.3031, 0.0556], ["Ga", 0.5685, 0.0457, 0.8394], ["O", 0.9554, 0.2389, 0.9695], ["O", 0.1214, 0.6605, 0.7636], ["O", 0.6078, 0.9302, 0.9735], ["La", 0.7142, 0.7935, 0.4647], ["Ga", 0.5962, 0.4895, 0.9014], ["Ga", 0.4028, 0.666, 0.9484], ["Ga", 0.9227, 0.9635, 0.4262], ["O", 0.5975, 0.0454, 0.2401], ["O", 0.1094, 0.9098, 0.6967], ["O", 0.7197, 0.5017, 0.1812], ["La", 0.3765, 0.264, 0.8132], ["O", 0.8459, 0.676, 0.3497], ["Ga", 0.4492, 0.3112, 0.3728], ["La", 0.1163, 0.7475, 0.5665], ["O", 0.765, 0.2436, 0.518], ["O", 0.1607, 0.7777, 0.3652], ["O", 0.4733, 0.1811, 0.4553], ["O", 0.0773, 0.0061, 0.4383], ["O", 0.4168, 0.8137, 0.3085], ["O", 0.4716, 0.5678, 0.2413], ["O", 0.8667, 0.822, 0.7927], ["O", 0.3172, 0.424, 0.7443], ["La", 0.3184, 0.4448, 0.1061], ["Ga", 0.5014, 0.7206, 0.2112], ["O", 0.9462, 0.4595, 0.3694], ["O", 0.5317, 0.9398, 0.4542], ["O", 0.6958, 0.5053, 0.4185], ["O", 0.4174, 0.0147, 0.8855], ["La", 0.8088, 0.3126, 0.3392], ["O", 0.7882, 0.7375, 0.0636], ["Ga", 0.6033, 0.49, 0.2893], ["La", 0.5988, 0.2121, 0.1083], ["O", 0.7095, 0.6957, 0.6308], ["La", 0.5955, 0.5233, 0.6], ["O", 0.8025, 0.2741, 0.7669], ["O", 0.9314, 0.5847, 0.1408], ["O", 0.3174, 0.7928, 0.5631], ["La", 0.3138, 0.896, 0.7464], ["La", 0.9718, 0.1092, 0.1616], ["O", 0.1264, 0.0705, 0.9937], ["O", 0.1893, 0.5283, 0.5179], ["Ga", 0.4531, 0.9175, 0.0118], ["O", 0.7727, 0.9882, 0.4675], ["La", 0.8757, 0.6211, 0.731], ["O", 0.803, 0.4686, 0.6079], ["O", 0.3263, 0.2996, 0.2722], ["O", 0.4141, 0.2616, 0.0279], ["O", 0.6735, 0.3664, 0.9655], ["O", 0.9225, 0.0593, 0.6878], ["Ga", 0.8552, 0.3172, 0.624], ["Ga", 0.924, 0.6804, 0.0115], ["La", 0.7345, 0.9195, 0.1505], ["Ga", 0.3354, 0.1164, 0.4908], ["O", 0.1653, 0.2392, 0.7967], ["Ga", 0.4664, 0.9751, 0.2955], ["La", 0.8564, 0.4067, 0.0327], ["O", 0.0109, 0.3134, 0.5993], ["O", 0.6928, 0.5922, 0.8404], ["O", 0.9684, 0.6159, 0.5516], ["La", 0.3374, 0.5913, 0.4115], ["Ga", 0.8537, 0.5472, 0.4649], ["O", 0.2058, 0.5168, 0.2656], ["La", 0.6358, 0.0942, 0.5574], ["O", 0.2573, 0.6093, 0.9796], ["O", 0.6627, 0.1477, 0.9213]]}, "structure_after_r2scan": {"lattice_angstrom": [[12.056, -0.045, 0.053], [-0.045, 11.794, 0.008], [0.053, 0.008, 11.106]], "sites_fractional": [["O", 0.5917, 0.3373, 0.2726], ["O", 0.7806, 0.1719, 0.1733], ["O", 0.3056, 0.0853, 0.6482], ["O", 0.5579, 0.1715, 0.7324], ["O", 0.9093, 0.9292, 0.2753], ["O", 0.2092, 0.2234, 0.4712], ["La", 0.0986, 0.1271, 0.6246], ["La", 0.8626, 0.1244, 0.8874], ["La", 0.0436, 0.6427, 0.2543], ["O", 0.8869, 0.9994, 0.0328], ["Ga", 0.4354, 0.8028, 0.4802], ["O", 0.4505, 0.7737, 0.0644], ["O", 0.2472, 0.8635, 0.9424], ["La", 0.1493, 0.4603, 0.7487], ["La", 0.6599, 0.7789, 0.8398], ["O", 0.458, 0.431, 0.4754], ["Ga", 0.6473, 0.2776, 0.8185], ["La", 0.2803, 0.1512, 0.1627], ["O", 0.6442, 0.9477, 0.7236], ["O", 0.1546, 0.9718, 0.19], ["Ga", 0.1067, 0.235, 0.9506], ["Ga", 0.776, 0.6638, 0.1717], ["Ga", 0.1807, 0.9244, 0.3458], ["O", 0.6472, 0.755, 0.2369], ["O", 0.455, 0.7552, 0.8176], ["O", 0.9535, 0.5708, 0.8706], ["Ga", 0.1327, 0.929, 0.0302], ["O", 0.9775, 0.2265, 0.3381], ["O", 0.3138, 0.0145, 0.3703], ["O", 0.5514, 0.3984, 0.7689], ["Ga", 0.9635, 0.8986, 0.7159], ["O", 0.479, 0.5443, 0.9852], ["O", 0.5109, 0.6711, 0.4935], ["O", 0.4145, 0.0128, 0.1429], ["La", 0.0913, 0.3757, 0.4135], ["O", 0.9341, 0.8215, 0.569], ["Ga", 0.17, 0.722, 0.9182], ["O", 0.056, 0.7852, 0.0146], ["O", 0.1775, 0.2982, 0.0787], ["Ga", 0.5803, 0.0384, 0.8383], ["O", 0.9614, 0.2759, 0.9755], ["O", 0.1489, 0.6679, 0.7682], ["O", 0.6057, 0.934, 0.9813], ["La", 0.6957, 0.7842, 0.4549], ["Ga", 0.5939, 0.4849, 0.9056], ["Ga", 0.4038, 0.6725, 0.9446], ["Ga", 0.9249, 0.9309, 0.4396], ["O", 0.5963, 0.039, 0.2649], ["O", 0.1179, 0.9077, 0.7076], ["O", 0.7107, 0.5241, 0.1413], ["La", 0.3733, 0.2428, 0.809], ["O", 0.8428, 0.6858, 0.3258], ["Ga", 0.4639, 0.3121, 0.3718], ["La", 0.1231, 0.7341, 0.5661], ["O", 0.7619, 0.2374, 0.5261], ["O", 0.1606, 0.7712, 0.3575], ["O", 0.4694, 0.1773, 0.4546], ["O", 0.0728, 0.9871, 0.4496], ["O", 0.4166, 0.812, 0.3097], ["O", 0.473, 0.5682, 0.2402], ["O", 0.8869, 0.7991, 0.8181], ["O", 0.2947, 0.4157, 0.8569], ["La", 0.3201, 0.4372, 0.0767], ["Ga", 0.5009, 0.7205, 0.209], ["O", 0.9256, 0.4541, 0.315], ["O", 0.5254, 0.9269, 0.4728], ["O", 0.691, 0.5236, 0.3972], ["O", 0.4273, 0.018, 0.8789], ["La", 0.7998, 0.2969, 0.3287], ["O", 0.7817, 0.762, 0.0348], ["Ga", 0.6084, 0.4956, 0.2603], ["La", 0.5843, 0.1947, 0.1119], ["O", 0.7065, 0.6921, 0.6358], ["La", 0.6011, 0.516, 0.5932], ["O", 0.7963, 0.306, 0.7799], ["O", 0.9187, 0.6096, 0.099], ["O", 0.3091, 0.792, 0.564], ["La", 0.3156, 0.9038, 0.7429], ["La", 0.9793, 0.0975, 0.1883], ["O", 0.1154, 0.0809, 0.9967], ["O", 0.2037, 0.5135, 0.5582], ["Ga", 0.4525, 0.9245, 0.0144], ["O", 0.7772, 0.9632, 0.4724], ["La", 0.8794, 0.6267, 0.6889], ["O", 0.8068, 0.4709, 0.5778], ["O", 0.358, 0.3082, 0.2559], ["O", 0.4083, 0.2451, 0.0131], ["O", 0.655, 0.356, 0.9752], ["O", 0.9299, 0.0488, 0.7103], ["Ga", 0.851, 0.3244, 0.6244], ["Ga", 0.9192, 0.7159, 0.9647], ["La", 0.7421, 0.9392, 0.1536], ["Ga", 0.3278, 0.1291, 0.4904], ["O", 0.1602, 0.2386, 0.7965], ["Ga", 0.4631, 0.9714, 0.3062], ["La", 0.8441, 0.445, 0.9857], ["O", 0.0036, 0.3211, 0.6122], ["O", 0.7123, 0.5722, 0.8544], ["O", 0.9851, 0.5992, 0.495], ["La", 0.3338, 0.5673, 0.4142], ["Ga", 0.8504, 0.5479, 0.4199], ["O", 0.1892, 0.5158, 0.2814], ["La", 0.6381, 0.0812, 0.5489], ["O", 0.2629, 0.6263, 0.9972], ["O", 0.6699, 0.1425, 0.9219]]}, "run_times": ["r²SCAN and HSE06 on the channel's crystal in our DFT code (8 atoms): 8 s on 16 vCPUs (Intel Xeon).", "melt, quench and vibrations of the glass with PET-MAD, 6 runs (105 atoms): 1,977 to 2,139 s each on 4 vCPUs (AMD EPYC).", "r²SCAN relaxation of the glass in our DFT code, 6 runs (105 atoms): 121 to 1,697 s each on 16 vCPUs (AMD EPYC).", "levels of the glass in our DFT code, once with HSE06 and twice with dielectric-dependent PBE0, 6 runs (105 atoms): 342 to 593 s each on 16 vCPUs (AMD EPYC, Intel Xeon).", "melt and quench of the insulator on the channel with PET-MAD, 10 runs (275 atoms): 693 to 1,661 s each on 16 vCPUs (AMD EPYC, Intel Xeon).", "r²SCAN relaxation of the stack in our DFT code, 10 runs (371 atoms): 341 to 852 s each on 16 vCPUs (AMD EPYC, Intel Xeon)."]}